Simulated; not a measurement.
{"formula": "Y2RhIr", "space_group": "P4/mmm", "property": "plasma frequency and Fermi velocity", "method": {"name": "r²SCAN", "program": "The DFT code and BoltzTraP2 26.3.1", "known_error": "In our tests on 28 metals, its plasma frequencies missed the measured ones by 13% in the median and were mostly too high, most of all in the magnets Fe and FeSn, at 1.7 and 2.6 times the measured."}, "notes": ["BoltzTraP2 interpolated the bands from 10584 irreducible k-points. The sums over the Fermi surface are at 300 K, without spin–orbit coupling. The plasma frequency is Drude's, unscreened. All electrons are taken to have one mean free path λ, which isn't calculated. Correlations that make electrons heavier are left out.", "These are the figures of the magnetic order that is given, and can change much with that order."], "caution": "The crystal's structure or ground state is in some doubt; see the notes after the results.", "values": {"plasma_frequency_eV": 3.61, "rms_fermi_velocity_1e5_m_per_s": 5.87, "resistivity_times_mean_free_path_1e-16_ohm_m2": 25.5, "lowest_plasma_frequency_eV": 3.52, "highest_plasma_frequency_eV": 3.78, "resistivity_times_mean_free_path_along_best_axis_1e-16_ohm_m2": 22.6, "resistivity_times_mean_free_path_along_worst_axis_1e-16_ohm_m2": 27.3, "spin_polarisation_of_current_percent": 7}, "structure": {"cell": {"a": 3.419, "c": 6.825}, "sites": [["Y", "2g", 0, 0, 0.2512], ["Rh", "1c", 0.5, 0.5, 0], ["Ir", "1d", 0.5, 0.5, 0.5]], "relaxed_in": "r²SCAN", "starting_structure": "a calculated one from the Open Quantum Materials Database"}, "ground_state": {"method": "r²SCAN", "program": "dft", "energy_above_hull_meV_per_atom": 16, "magnetic_order": "ferromagnetic"}, "notes_on_the_results": {"notes": ["The plasma frequency is 3.52 eV in the ab plane and 3.78 along c, with a root mean square of 3.61.", "The resistivity times λ is 27.3 × 10⁻¹⁶ Ω m² in the ab plane and 22.6 along c, with a harmonic mean of 25.5.", "The mean plasma frequency is 2.64 eV for the majority spin and 2.46 eV for the minority spin, which add in squares. In these sums the two spins have 0.16 and 0.12 states per eV and atom, with root-mean-square velocities of 5.70 and 6.09 × 10⁵ m/s. With one relaxation time, the current's spin polarisation is 7%, in favour of the majority spin.", "The remaining notes are on the crystal's structure and ground state.", "The crystal lies 16 meV per atom above another structure of this formula, one from the Materials Project in space group Fm-3m.", "DFT often gives a metal weak moments that the real one lacks, so this one's may not be real."]}, "run_times": {"this_property": ["r²SCAN single point with band energies, 24 runs (4 atoms, 2,744 k-points, spin-polarised): from 12 s (bands at 320 k-points) to 45 s (bands at 1,059 k-points) on 16 vCPUs (Intel Xeon), summing to 8.7 min.", "BoltzTraP2, band interpolation and Boltzmann transport, 4 runs (4 atoms): from 18 s (9 bands, 105 irreducible k-points) to 36 s (13 bands, 1,470 irreducible k-points) on 4 vCPUs (AMD EPYC), summing to 94 s.", "BoltzTraP2, band interpolation and Boltzmann transport, 2 runs (4 atoms, 13 bands): 95 s (3,990 irreducible k-points) and 9.8 min (10,584 irreducible k-points) on 32 vCPUs.", "Together these used 8.5 vCPU-hours."]}}